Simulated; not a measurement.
{"formula": "HoAgSe2", "space_group": "I4_1md", "property": "elastic stiffness", "method": {"name": "r²SCAN, from the stresses under small strains with the atoms relaxed, at 0 K", "program": "our DFT code", "known_error": "In our tests of r²SCAN on semiconductors and insulators without moments, the bulk modulus was typically 6% from the measured one (167 crystals), and the shear modulus 4%, mostly too high (57)."}, "notes": ["The remaining notes are on the crystal's structure and ground state.", "A real form can lie above another if it is made at high pressure or temperature. DFT can also misrank two forms, as r²SCAN puts rutile above anatase, and hcp Co above bcc.", "Ho is calculated as trivalent, with its 4f electrons held in the core, so their moment and levels are left out. Its PAW file is pslibrary's, regenerated with an added f projector that was set by agreement with VASP.", "r²SCAN puts Cu's and Ag's filled d levels too high, so such a compound's gap is typically 0.6 to 1.1 eV too narrow, and can close."], "caution": "Some of these results are doubtful; see the notes after them.", "values": {"bulk_modulus_GPa": null, "shear_modulus_GPa": null, "young_modulus_GPa": null, "poisson_ratio": null, "elastically_stable": null, "elastic_constants_GPa": null, "density_g_per_cm3": 7.33}, "measured": ["Measured: density 7.42 g/cm³ (tetragonal, AgYbS2 type, X-ray)."], "structure": {"cell": {"a": 5.634, "c": 12.289}, "sites": [["Ag", "4a", 0, 0, 0], ["Ho", "4a", 0, 0, 0.4646], ["Se", "4a", 0, 0, 0.2311], ["Se", "4a", 0, 0, 0.6946]], "relaxed_in": "r²SCAN", "starting_structure": "a calculated one from the Materials Project"}, "ground_state": {"method": "r²SCAN", "program": "our DFT code", "energy_above_hull_meV_per_atom": 35, "magnetic_order_without_4f_moments": "none"}, "notes_on_the_results": {"notes": ["A strain of about 1% moves atoms by up to 0.56 Å, too far for the stresses to be taken as linear in it, so there are no reliable elastic constants. The crystal is very soft along that motion, or unstable. Atoms of the site Ag move furthest, one of them roughly along a, under the strain ε₂ = −1%, ε₅ = +1.5% (x along a and y in the plane of a and b).", "A linear fit to the stresses all the same gives, in GPa, C₁₁ = 97.6, C₁₂ = 59.6, C₁₃ = 31.6, C₃₃ = 61.8, C₄₄ = 5.1, C₆₆ = 21.3 (atoms relaxed under strains of about 1%, x along a and y in the plane of a and b). Hill's mean of those gives a bulk modulus of 52.9 GPa and a shear modulus of 12.3 GPa. These numbers may be far off, and don't count as results.", "The remaining notes are on the crystal's structure and ground state.", "The crystal lies 35 meV per atom above another structure of this formula, one built by analogy with a form of HoAgTe₂, in space group P-42_1m."]}, "run_times": {"this_property": ["Our DFT code, r²SCAN relaxation in a fixed cell for the elastic constants, 4 runs (8 atoms, 5×5×5 k-mesh): from 43 s (4 steps) to 3.0 min (9 steps) on 4 vCPUs (Intel Xeon), summing to 6.7 min."]}}